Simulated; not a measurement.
{"formula": "Co7Al3", "space_group": "C2/m", "property": "plasma frequency and Fermi velocity", "method": {"name": "r²SCAN", "program": "The DFT code and BoltzTraP2 26.3.1", "known_error": "In our tests on 28 metals, its plasma frequencies missed the measured ones by 13% in the median and were mostly too high, most of all in the magnets Fe and FeSn, at 1.7 and 2.6 times the measured."}, "notes": ["BoltzTraP2 interpolated the bands from 13120 irreducible k-points. The sums over the Fermi surface are at 300 K, without spin–orbit coupling. The plasma frequency is Drude's, unscreened. All electrons are taken to have one mean free path λ, which isn't calculated. Correlations that make electrons heavier are left out.", "These are the figures of the magnetic order that is given, and can change much with that order.", "The remaining notes are on the crystal's structure and ground state.", "r²SCAN puts the magnetic metals Cr, Fe and Co too low in energy beside many of their compounds, so one that has been made can seem unstable, most of all where that element is among its competing phases.", "r²SCAN can give a metal moments that are too large, or that the real one lacks, and can choose the wrong order."], "values": {"plasma_frequency_eV": 5.4, "rms_fermi_velocity_1e5_m_per_s": 5.06, "resistivity_times_mean_free_path_1e-16_ohm_m2": 11.1, "lowest_plasma_frequency_eV": 4.97, "highest_plasma_frequency_eV": 5.92, "resistivity_times_mean_free_path_along_best_axis_1e-16_ohm_m2": 8.29, "resistivity_times_mean_free_path_along_worst_axis_1e-16_ohm_m2": 14.6, "spin_polarisation_of_current_percent": 82}, "structure": {"cell": {"a": 12.051, "b": 4.012, "c": 4.911, "beta": 105.77}, "sites": [["Co", "2a", 0, 0, 0], ["Co", "4i", 0.2006, 0, 0.8057], ["Co", "4i", 0.4028, 0, 0.6054], ["Co", "4i", 0.4001, 0, 0.1003], ["Al", "2c", 0, 0, 0.5], ["Al", "4i", 0.2014, 0, 0.3009]], "relaxed_in": "r²SCAN", "starting_structure": "a calculated one from the Alexandria database"}, "ground_state": {"method": "r²SCAN", "program": "dft", "energy_above_hull_meV_per_atom": 34, "magnetic_order": "ferromagnetic"}, "notes_on_the_results": {"notes": ["The plasma frequency is 5.92 eV along b, 5.28 at 8° from [10−1] and 4.97 at 27° from the normal to the ab plane, with a root mean square of 5.40.", "The resistivity times λ is 8.29 × 10⁻¹⁶ Ω m² along b, 12.3 at 17° from c and 14.6 at 17° from the normal to the bc plane, with a harmonic mean of 11.1.", "The mean plasma frequency is 5.16 eV for the majority spin and 1.61 eV for the minority spin, which add in squares. In these sums the two spins have 0.17 and 0.33 states per eV and atom, with root-mean-square velocities of 8.34 and 1.85 × 10⁵ m/s. With one relaxation time, the current's spin polarisation is 82%, in favour of the majority spin."]}, "run_times": {"this_property": ["r²SCAN single point with band energies, 46 runs (10 atoms, 800 k-points, spin-polarised): from 22 s (bands at 258 k-points) to 66 s (bands at 468 k-points) on 16 vCPUs, summing to 25 min.", "BoltzTraP2, band interpolation and Boltzmann transport, 3 runs (10 atoms): from 23 s (13 bands, 216 irreducible k-points) to 46 s (14 bands, 1,403 irreducible k-points) on 4 vCPUs (AMD EPYC), summing to 1.7 min.", "BoltzTraP2, band interpolation and Boltzmann transport, 2 runs (10 atoms, 14 bands): 58 s (4,172 irreducible k-points) and 10 min (13,120 irreducible k-points) on 32 vCPUs (AMD EPYC).", "Together these used 13 vCPU-hours."]}}